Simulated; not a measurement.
{"formula": "Cu3GaAl2Se6", "space_group": "C2", "property": "point defect", "of": {"defect": "N on Se's site", "site": ["Se", "4c", 0.0834, 0.3765, 0.6662]}, "method": {"name": "r²SCAN supercell at one k-point, searched from several starting structures in PBEsol, corrected for its size, and set against HSE06's band edges", "program": "VASP 6.6.1, with our DFT code for the band edges and the permittivity, and pydefect 0.10.1 for the correction", "known_error": "Twenty-four acceptors' levels were 0.26 eV from measured ones on average, and mostly too deep; formation energies were 0.5 eV off for Schottky and Frenkel pairs, nearly all in halides, and a like calculation of neutral oxygen vacancies was 0.8 eV off."}, "notes": ["N₂ is taken as no richer than at 1000 K and 1 bar, and all else is at 0 K.", "Only the nearest neighbours are listed, so longer bonds may be left out.", "The remaining notes are on the crystal's structure and ground state.", "r²SCAN puts Cu's and Ag's filled d levels too high, so such a compound's gap is typically 0.6 to 1.1 eV too narrow, and can close."], "values": {"host_band_gap_eV": 1.91, "stable_charges": [0, -1], "transition_levels": [{"charges": "0/-1", "above_valence_band_eV": 0.08, "below_conduction_band_eV": 1.83, "kind": "shallow acceptor"}], "formation_energy_with_fermi_level_at_valence_band_top_eV": {"0": 2.9, "-1": 2.98}, "formation_energy_with_fermi_level_in_mid_gap_eV": 2.03, "growth_for_these_energies": {"favours_the_defect": "most", "chemical_potentials_from_elements_at_0_K_eV": {"N": -1.03, "Se": -0.3}, "in_equilibrium_with": ["solid CuAlSe₂ from the Materials Project", "solid AlN from the Materials Project", "solid Cu₂GaSe₃ from OQMD"]}}, "structure": {"cell": {"a": 7.919, "b": 11.061, "c": 12.521, "beta": 108.43}, "sites": [["Cu", "2a", 0, 0, 0], ["Cu", "2b", 0, 0.2517, 0.5], ["Cu", "4c", 0.1665, 0.5008, 0.3336], ["Cu", "4c", 0.1666, 0.75, 0.8328], ["Ga", "4c", 0.1668, 0.2505, 0.8337], ["Al", "2a", 0, 0.5005, 0], ["Al", "2b", 0, 0.7507, 0.5], ["Al", "4c", 0.1669, 1.0006, 0.3334], ["Se", "4c", 0.0822, 0.6245, 0.1665], ["Se", "4c", 0.0814, 0.8758, 0.6656], ["Se", "4c", 0.0834, 0.3765, 0.6662], ["Se", "4c", 0.0845, 0.1244, 0.1669], ["Se", "4c", 0.25, 0.3762, 0.0013], ["Se", "4c", 0.2495, 0.626, 0.5011]], "relaxed_in": "r²SCAN", "starting_structure": "a guess, made by putting other elements into another crystal's structure, and relaxing or resizing it with learned potentials"}, "ground_state": {"method": "r²SCAN", "program": "our DFT code", "energy_above_hull_meV_per_atom": 1, "magnetic_order": "none"}, "notes_on_the_results": {"notes": ["Charges from +1 to −1 were calculated, in a supercell of 72 atoms whose images lie 11.1 Å apart. There, at one mean-value k-point, away from Γ, VASP relaxed eight defect structures with PBEsol, and then, with r²SCAN, the best at each charge that the defect held. A relaxation stops, often at its first step in the second functional, once it is predicted to gain under 4 meV more in the first or 8 meV in the second, and that gain is counted. One that runs out of steps may have up to 50 meV left. The size correction (after Kumagai and Oba) uses a static permittivity of 9.6 to 10.1 by axis. Of three sites it is on the one that is lowest at a charge of −1, by 0.00 and 0.02 eV in PBEsol. Its other charges were started only there, and on another site its levels may differ. Of the six sites that Se has, only three were calculated.", "Aligned by the mean electrostatic potential, HSE06's valence-band top lies 0.66 eV below r²SCAN's, and its conduction-band bottom 0.13 eV above r²SCAN's, whose gap is 1.12 eV with the supercell's settings. Unless it is said below, a deep level stays put while those edges move, so its depth changes by that edge's shift.", "The level (0/−1) is shallow: no deeper state of its hole was found by a search that began in PBEsol, and a hydrogen-like model with a calculated band mass of 0.58 free-electron masses binds it by roughly 0.084 eV.", "At a charge of −1, it has 1 Al at 1.83 Å, 1 Ga at 1.91 Å and 2 Cu at 1.97 Å, where Se had 2 Cu at 2.41 Å, 1 Al at 2.41 Å and 1 Ga at 2.43 Å, and lies 0.3 Å off the site."]}, "run_times": {"this_property": ["Our DFT code, r²SCAN single point (24 atoms, 24 k-points): 23 s on 4 vCPUs (AMD EPYC).", "Our DFT code, HSE06 single point with band energies (24 atoms, 45 k-points, bands at 1 k-point): 8.0 min on 32 vCPUs (AMD EPYC).", "Our DFT code, r²SCAN single point with band energies (24 atoms, 45 k-points, bands at 4 k-points): 18 s on 16 vCPUs (AMD EPYC).", "Our DFT code, r²SCAN DFPT Γ-point phonons, permittivity and Born charges with their ground state (24 atoms, 45 k-points, 192-point k-mesh for the density and further k-points of its own for the field's response): 12 min on 16 vCPUs (AMD EPYC).", "pydefect, finite-size charge corrections, 7 runs: 3 to 4 s each on 4 vCPUs (AMD EPYC), summing to 23 s.", "Its runs, timed or not, include those on the perfect crystal, and any on an element, but not those behind its hull of competing phases."]}}